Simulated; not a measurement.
{"formula": "ErPO4", "space_group": "I4_1/amd", "property": "relaxed structure and ground state", "method": {"name": "BLYP", "program": "our DFT code", "in_general": "The crystal is relaxed with density functional theory in our DFT code, a plane-wave PAW code, using BLYP, a GGA functional, with spin. DFT starts from a learned potential's guess (PET-MAD or PET-OMat) where that lies near the starting structure, and from the starting structure too where the guess goes far. A few collinear magnetic orders are tried wherever a moment survives, and the relaxation keeps the starting symmetry unless such an order lowers it. All this is at 0 K, for perfectly ordered crystals, without zero-point energy, spin–orbit coupling, a Hubbard U or long-range dispersion forces.", "caveats": ["Holding 4f in the core can leave false steps in formation energy against La and Lu, which keep it in the valence. We haven't measured them in BLYP. A frozen 4f shell overstates the lanthanides' contraction. In our r²SCAN tests against measured cells, insulators' volumes were typically 2% too large with Pr or Nd and 1 to 2% too small with Dy to Tm, against 0.5% too large with Y, La or Lu.", "Our PAW files hold the 4f electrons of Er in the core, as those of a trivalent ion, so its 4f moments and levels are left out unless a method treats that shell by name."]}, "notes": ["Er is calculated as trivalent, with its 4f electrons held in the core, so their moment and levels are left out. Its PAW file is pslibrary's, regenerated by Quantum ESPRESSO 7.5's atomic code with an added f projector that was set by agreement with VASP.", "Holding 4f in the core can leave false steps in formation energy against La and Lu, which keep it in the valence. We haven't measured them in BLYP. A frozen 4f shell overstates the lanthanides' contraction. In our r²SCAN tests against measured cells, insulators' volumes were typically 2% too large with Pr or Nd and 1 to 2% too small with Dy to Tm, against 0.5% too large with Y, La or Lu."], "structure": {"origin_choice": 2, "cell": {"a": 6.969, "c": 6.07}, "sites": [["Er", "4a", 0, 0.75, 0.125], ["P", "4b", 0, 0.25, 0.375], ["O", "16h", 0, 0.0758, 0.2136]], "relaxed_in": "BLYP", "starting_structure": "a measured one from the Crystallography Open Database", "before_relaxation": {"space_group": "I4_1/amd", "origin_choice": 2, "cell": {"a": 6.851, "c": 5.997}, "sites": [["Er", "4a", 0, 0.75, 0.125], ["P", "4b", 0, 0.25, 0.375], ["O", "16h", 0, 0.0743, 0.216]]}}, "values": {"volume_Å3_per_atom": 12.28, "density_g_per_cm3": 5.91, "formation_energy_eV_per_atom": -3.071, "band_gap_eV": 5.84, "least_direct_gap_eV": 5.84, "magnetic_order_without_4f_moments": "none"}, "measured": ["Measured at an unlisted temperature: a = 6.851 Å and c = 5.997 Å (Ni et al., American Mineralogist 80, 21, 1995; COD 9001658). The relaxed volume is 4.7% larger. In the measured cell, the relaxed fractional coordinates put every atom within 0.02 Å of its measured place."], "notes_on_the_results": {"notes": ["Relaxed ErPO₄: space group I4_1/amd, 12 atoms in the primitive cell, 12.28 Å³ per atom, 5.91 g/cm³", "Neighbours: Er has 8 O (4 at 2.33 and 4 at 2.39 Å) [distorted ErO₈ triangular dodecahedron]. P has 4 O at 1.56 Å. O has 1 P at 1.56 Å and 2 Er at 2.33 and 2.39 Å. The shortest Er–Er distance is 3.80 Å.", "Formation energy: −3.071 eV per atom, from hcp Er (space group P6_3/mmc), black P (space group Cmce; measured enthalpies usually start from red P or else from white P, which lies higher) and O₂ molecules.", "Magnetism: no moments survive from a start with parallel spins. Er's 4f moment is left out, since its 4f electrons are held in the core.", "Band gap (BLYP): 5.84 eV, direct, at Γ."]}, "run_times": {"this_calculation": ["Our DFT code, BLYP single point, 2 runs (12 atoms): 7 s (4×4×4 k-mesh, spin-polarised) and 7 s (256 k-points) on 4 vCPUs (Intel Xeon).", "Our DFT code, BLYP relaxation (12 atoms, 4×4×4 k-mesh, 7 steps): 22 s on 4 vCPUs (Intel Xeon).", "Our DFT code, BLYP single point with band energies, 3 runs (12 atoms, 4×4×4 k-mesh): from 4 s (bands at 9 k-points) to 9 s (bands at 60 k-points) on 4 vCPUs (Intel Xeon), summing to 17 s.", "Together these used 3.5 vCPU-minutes."]}}